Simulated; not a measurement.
{"formula": "CoIr", "space_group": "P4/mmm", "property": "relaxed structure and formation energy", "method": {"name": "r²SCAN", "program": "dft", "known_error": "On magnetic metals in our tests, it missed measured formation enthalpies by 0.08 eV per atom and volumes by 2% on average. Its competing phases and elements may have used any of our builds. Put on one zero, their energies agreed within 0.13 meV per atom in nine of ten, but about one magnetic run in fifty ended in another state."}, "notes": ["A learned potential took the relaxation's first steps, and DFT finished it. No distortion of lower symmetry was looked for, except any that an order of spins or orbitals brings, so the crystal may be unstable against one.", "The values with spin–orbit coupling rest on a further run, with no atom moved and the spins started along c. All the others leave it out.", "The hull is built from a list of measured and predicted phases of these elements, in the same method. Most of those were relaxed by a learned potential and then loosely by DFT, which in a few left the potential's cell as it was.", "In our tests the cohesive energies of 22 transition metals missed by 0.4 eV per atom on average, and a compound carries its elements' errors in proportion.", "The states at the Fermi level are averaged over about 0.1 eV.", "The formation energy is relative to ferromagnetic fcc Co (lower in r²SCAN than its usual form) and fcc Ir.", "r²SCAN puts the magnetic metals Cr, Fe and Co too low in energy beside many of their compounds, so one that has been made can seem unstable, most of all where that element is among its competing phases. In our tests, the formation energies of CoSb, Co₂P, Zr₂Co, HfCo₂, FeGe, FeSi and Cr₃Si lay about 0.1 to 0.2 eV per atom above measured ones, but those of Pt's alloys with Cr or Fe (CrPt₃, FePt, FePt₃ and Fe₃Pt) lay about as far below.", "r²SCAN can give a metal moments that are too large, or that the real one lacks, and can choose the wrong order."], "values": {"formation_energy_eV_per_atom": 0.067, "energy_above_hull_meV_per_atom": 67, "cohesive_energy_eV_per_atom": 5.86, "band_gap_eV": 0.0, "states_at_fermi_level_per_eV_per_atom": 0.96, "unenhanced_sommerfeld_coefficient_mJ_per_K2_per_mol_of_atoms": 2.27, "density_g_per_cm3": 16.51, "volume_Å3_per_atom": 12.63, "magnetic_order": "antiferromagnetic", "kind_of_order_is_decided_in_this_method": true, "net_moment_μB_per_formula_unit": 0.0, "formation_energy_with_spin_orbit_eV_per_atom": 0.058, "band_gap_with_spin_orbit_eV": 0.0, "states_at_fermi_level_with_spin_orbit_per_eV_per_atom": 1.01, "dimensions_of_bonding": 3, "is_polar": false, "nearest_neighbours_Å": {"Co–Ir": 2.59}, "neighbours": {"Co": "8 Ir at 2.59 Å and 4 Co at 2.68 Å [cuboctahedron]", "Ir": "8 Co at 2.59 Å and 4 Ir at 2.68 Å [cuboctahedron]"}, "lowest_mixture_of_other_formulas": [{"formula": "Co", "share_of_atoms": 0.5}, {"formula": "Ir", "share_of_atoms": 0.5}], "energy_above_that_mixture_meV_per_atom": 67}, "structure": {"cell": {"a": 2.677, "c": 3.523}, "sites": [["Co", "1a", 0, 0, 0], ["Ir", "1d", 0.5, 0.5, 0.5]], "relaxed_in": "r²SCAN", "before_relaxation": {"source": "a calculated one from the Alexandria database", "space_group": "P4/mmm", "cell": {"a": 2.654, "c": 3.599}, "sites": [["Co", "1a", 0, 0, 0], ["Ir", "1d", 0.5, 0.5, 0.5]]}}, "notes_on_the_results": {"notes": ["Another structure of this formula, one from the Materials Project in space group P-6m2, lies 56 meV per atom below the crystal. That structure has a formation energy of 0.011 eV per atom and 12.9 Å³ per atom, and is listed with 2 atoms in its primitive cell. On its own mesh of k-points, that structure's gap is zero in r²SCAN.", "The relaxed crystal is itself among the listed phases, one built by analogy with a form of MnIr."]}, "run_times": {"relaxation_and_ground_state": ["The learned potential PET-OMat, first guess at the structure, which DFT may not use (2 atoms): 10 s on 4 vCPUs (AMD EPYC).", "r²SCAN single point, 12 runs: from 6 s (2 atoms, 360 k-points, spin-polarised) to 21 s (4 atoms, 1,458 k-points, spin-polarised, light settings) on 4 vCPUs (Intel Xeon), summing to 2.5 min.", "r²SCAN single point, 2 runs (8 atoms, spin-polarised, light settings): 6 s (800 k-points) and 8 s (1,000 k-points) on 16 vCPUs (AMD EPYC).", "r²SCAN relaxation, 2 runs (spin-polarised): 17 s (4 atoms, 726 k-points, 6 steps) and 32 s (2 atoms, 3,528 k-points, 8 steps) on 4 vCPUs (Intel Xeon).", "r²SCAN relaxation, 3 runs (spin-polarised): from 11 s (2 atoms, 7,776 k-points, 5 steps) to 13 s (4 atoms, 4,056 k-points, 5 steps) on 16 vCPUs, summing to 35 s.", "r²SCAN single point with band energies (4 atoms, 4,056 k-points, bands at 355 k-points, spin-polarised): 10 s on 16 vCPUs (AMD EPYC).", "r²SCAN single point with density of states (4 atoms, 3,200 k-points, spin-polarised): 14 s on 16 vCPUs (Intel Xeon).", "r²SCAN+SOC single point with density of states (4 atoms, 3,200 k-points): 17 s on 16 vCPUs (AMD EPYC).", "Together these used 38 vCPU-minutes."]}}